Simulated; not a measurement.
{"formula": "Gd6FeCl10", "space_group": "P-1", "property": "relaxed structure and formation energy", "method": {"name": "r²SCAN+rVV10", "program": "dft"}, "notes": ["A learned potential took the relaxation's first steps, and DFT finished it. No distortion of lower symmetry was looked for, except any that an order of spins or orbitals brings, so the crystal may be unstable against one.", "The hull is built from a list of measured and predicted phases of these elements, in the same method. Most of those were relaxed by a learned potential and then loosely by DFT, which in a few left the potential's cell as it was.", "In our tests the cohesive energies of 22 transition metals missed by 0.4 eV per atom on average, and a compound carries its elements' errors in proportion.", "A label such as Gd1 counts that element's sites, in the structure's order.", "Our list of phases has no other structure of this formula, so none was compared.", "Its gap is called direct or indirect in the zone of the magnetic cell, which is twice as large as the crystal's primitive cell and folds its bands.", "Without a U, the gap in r²SCAN+rVV10 of a compound with moments on an open d shell can be several times too narrow.", "r²SCAN+rVV10 can choose the wrong magnetic order, or give one to a crystal that really has none.", "r²SCAN puts the magnetic metals Cr, Fe and Co too low in energy beside many of their compounds, so this crystal's energy above the hull may be too high."], "structure": {"cell": {"a": 7.101, "b": 8.722, "c": 8.688, "alpha": 110.16, "beta": 97.35, "gamma": 107.43}, "sites": [["Gd", "2i", 0.0206, 0.6939, 0.8977], ["Gd", "2i", 0.1285, 0.0477, 0.7542], ["Gd", "2i", 0.3866, 0.1567, 0.2036], ["Fe", "1a", 0, 0, 0], ["Cl", "2i", 0.0954, 0.3723, 0.8309], ["Cl", "2i", 0.1857, 0.7294, 0.6334], ["Cl", "2i", 0.2598, 0.0812, 0.4622], ["Cl", "2i", 0.3743, 0.4774, 0.287], ["Cl", "2i", 0.4479, 0.8245, 0.0782]], "relaxed_in": "r²SCAN+rVV10", "before_relaxation": {"source": "a guess, made by putting other elements into another crystal's structure, and relaxing or resizing it with learned potentials", "space_group": "P-1", "cell": {"a": 7.15, "b": 8.854, "c": 8.883, "alpha": 109.34, "beta": 96.87, "gamma": 106.25}, "sites": [["Gd", "2i", 0.0304, 0.6958, 0.8965], ["Gd", "2i", 0.1356, 0.0549, 0.7584], ["Gd", "2i", 0.3645, 0.1442, 0.1937], ["Fe", "1a", 0, 0, 0], ["Cl", "2i", 0.1004, 0.3762, 0.843], ["Cl", "2i", 0.2114, 0.7482, 0.6482], ["Cl", "2i", 0.2416, 0.0817, 0.4563], ["Cl", "2i", 0.3496, 0.4614, 0.2865], ["Cl", "2i", 0.4509, 0.8246, 0.0744]]}}, "values": {"formation_energy_eV_per_atom": -2.143, "energy_above_hull_meV_per_atom": 3, "cohesive_energy_eV_per_atom": 4.72, "band_gap_eV": 0.5, "gap_is_direct": false, "least_direct_gap_eV": 0.53, "density_g_per_cm3": 4.83, "volume_Å3_per_atom": 27.39, "magnetic_order": "antiferromagnetic", "kind_of_order_is_decided_in_this_method": true, "net_moment_μB_per_formula_unit": 0.0, "dimensions_of_bonding": 3, "is_polar": false, "nearest_neighbours_Å": {"Gd–Fe": 2.54, "Gd–Cl": 2.67}, "neighbours": {"Gd1": "1 Fe at 2.56 Å, 5 Cl at 2.71 to 2.91 Å and 3 Gd (1 at 3.59, 1 at 3.63 and 1 at 3.64 Å)", "Gd2": "1 Fe at 2.54 Å, 5 Cl at 2.77 to 2.89 Å and 4 Gd at 3.59 to 3.75 Å", "Gd3": "5 Cl at 2.67 to 2.91 Å and 1 Fe at 2.72 Å", "Fe": "6 Gd (2 at 2.54, 2 at 2.56 and 2 at 2.72 Å) [octahedron]", "Cl1, Cl2 and Cl3": "3 Gd at 2.73 to 2.89 Å", "Cl4": "2 Gd at 2.67 and 2.71 Å (85° apart)", "Cl5": "4 Gd (1 at 2.86, 1 at 2.88 and 2 at 2.91 Å)"}, "lowest_mixture_of_other_formulas": [{"formula": "Gd2Cl3", "space_group": "C2/m", "share_of_atoms": 0.588, "formation_energy_eV_per_atom": -2.192, "structure_is_from": "the Materials Project"}, {"formula": "GdCl2", "space_group": "R3m", "share_of_atoms": 0.353, "formation_energy_eV_per_atom": -2.429, "structure_is_from": "Alexandria"}, {"formula": "Fe", "share_of_atoms": 0.059}], "energy_above_that_mixture_meV_per_atom": 3}, "notes_on_the_results": {"notes": ["Through its 5 Cl, Gd1 shares edges with 2 Gd, and corners with 6 Gd (Gd–Cl–Gd 81 to 178°). Through its 5 Cl, Gd2 shares edges with 2 Gd, and corners with 7 Gd (Gd–Cl–Gd 81 to 178°). Through its 5 Cl, Gd3 shares edges with 3 Gd, and corners with 5 Gd (Gd–Cl–Gd 82 to 173°). That count leaves out Fe.", "The formation energy is relative to ferromagnetic hcp Gd, ferromagnetic bcc Fe and Cl₂ molecules."], "on_the_method": {"known_error": "On compounds with a large volume per atom in our tests, it missed measured formation enthalpies by 0.06 eV per atom and volumes by 1.7% on average. Its competing phases and elements may have used any of our builds. Put on one zero, their energies agreed within 0.13 meV per atom in nine of ten, but about one magnetic run in fifty ended in another state."}}, "run_times": {"relaxation_and_ground_state": ["The learned potential PET-OMat, first guess at the structure, which DFT may not use (17 atoms): 13 s on 4 vCPUs (AMD EPYC).", "r²SCAN+rVV10 single point, 21 runs (spin-polarised): from 52 s (17 atoms, 36 k-points, light settings) to 2.7 min (34 atoms, 24 k-points, light settings) on 16 vCPUs, summing to 36 min.", "r²SCAN+rVV10 relaxation, 2 runs (17 atoms, 36 k-points, spin-polarised): 39 s (2 steps) and 79 s (7 steps) on 16 vCPUs (Intel Xeon).", "r²SCAN+rVV10 single point, 47 runs (spin-polarised): from 17 s (17 atoms, 36 k-points, light settings) to 1.8 min (17 atoms, 128 k-points) on 16 vCPUs, summing to 26 min.", "r²SCAN+rVV10 relaxation (17 atoms, 36 k-points, spin-polarised, 9 steps): 11 min on 16 vCPUs (Intel Xeon).", "r²SCAN+rVV10 single point with band energies, 2 runs (34 atoms, 60 k-points, spin-polarised): 78 s (bands at 15 k-points) and 3.1 min (bands at 106 k-points) on 16 vCPUs (Intel Xeon).", "Together these used 21 vCPU-hours."]}}